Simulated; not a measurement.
{"subject": "Segregation of Si in place of Ni to the coincidence interface of Pnma NiSi(010) with two sheets of graphene", "series": ["Guests in place of Ni at the coincidence interface of Pnma NiSi(010) with two sheets of graphene, in which the guest changes", "Si in place of Ni at the interfaces of NiSi (MnP type), in which the other material or the faces that meet changes"], "method": "Plane-wave PAW r²SCAN+rVV10 in our DFT code, at a cutoff of 480 eV, with no spin–orbit coupling, zero-point energy or entropy. The periodic cell has 214 sites and one guest for every 1.13 nm² of the interface, 7.5 Å from its images. Its size is fixed, and its second interface, whose atoms are held, is 15.1 Å away across the NiSi. The learned potential PET-MAD proposed forms at the interface from 72 starts. r²SCAN+rVV10 relaxed 7 of those forms, mostly the likeliest to be lowest. The perfect crystal, in a cell of 96 sites, was searched likewise. A guest beside a vacancy wasn't tried, and a large one may lie lower there. Nor was it tried on the sites of the C or inside that, where it may lie lower. Relaxations ran to 0.015 eV/Å, looser than the program's default, on 3 k-points with a Gaussian smearing of 0.25 eV. Each energy is a single point on 24 k-points, at a smearing of 0.15 eV, with a search for lower electronic states, extrapolated to no smearing. In those the program solves a few k-points and interpolates to the rest, which isn't its default, and the search's trials take a coarser mesh. The other cells' meshes are about as dense. The other methods are such single points on r²SCAN+rVV10's lowest structures, scaled to their own volume of NiSi: rev-vdW-DF2 (390 eV, lengths × 1.009) and RPBE+D4 (390 eV, lengths × 0.9953). Neighbours are an element's atoms up to 1.25 times as far as its nearest. A segregation energy is a form's energy less that of the guest's lowest form in the perfect crystal, so a negative one means that the interface binds it. Whether the guest would dissolve or precipitate isn't tested.", "known_errors": "In our tests on 6 cases at interfaces, twice the area moved the lowest segregation energy by 0.04 eV on average (8% of the mean size, and at most 0.11 eV), and the change in the work of separation by 0.07 eV on average (8% of the mean size, and at most 0.18 eV). Harder searches on other potentials found a form over 0.05 eV lower, in the bulk or at the interface, in none of 20 random cases, and on the faces in 4 of 20. None of those tests had a compound wire or SiO2. ", "lab_check": "Too few measurements could be compared to pass or fail our segregation energies at interfaces. Against the only one, a loosely measured enthalpy at Al's interface with Al₂O₃, r²SCAN bound the guest too weakly, by 57% of the measured size.", "clean_interface": {"method": "r²SCAN+rVV10", "surface_cells_of_wire_and_partner": [4, 21], "angle_between_their_shortest_lattice_vectors_deg": 12.6, "wire_strain_percent": 0, "partner_principal_strains_percent": [2.4, 1.0], "wire_thickness_A": 15.1, "partner_thickness_A": 6.9, "wire_atoms_in_a_full_layer": 16, "wire_atoms_added_at_the_interface": 2, "wires_outer_layers": [{"atoms": 18, "spacing_from_the_partners_first_layer_A": 3.51}], "pairs_across_the_interface": {"Ni-C": {"shortest_A": 3.1}, "Si-C": {"shortest_A": 3.19}}, "work_of_separation_J_m2": 0.41, "parted_face": "The faces keep the interface's own arrangement or number of atoms, so they aren't both perfect.", "work_of_adhesion_against_a_perfect_face_J_m2": 0.42, "work_of_parting_one_layer_within_the_wire_J_m2": 3.27, "found_by": "learned potentials' searches over translations and the number of the wire's formula units, with the lowest forms relaxed in r²SCAN+rVV10. The orientation and termination were chosen, and the interface was kept sharp."}, "in_the_perfect_crystal": [{"form": "in place of Ni", "r²SCAN+rVV10": {"site_without_the_guest": {"neighbours": "6 Si at a mean 2.33 Å and 4 Ni at a mean 2.66 Å", "Voronoi_volume_A3": 11.4}, "guest_to_neighbours_A": {"Si": [2.39, 2.39, 2.4, 2.49, 2.52, 2.52], "Ni": [2.52, 2.58, 2.7, 2.7]}, "guest_Voronoi_volume_A3": 12.5, "largest_move_of_the_host_A": 0.17, "guest_Bader_charge_e": 0.16}}], "at_the_interface": [{"form": "in place of Ni, 1.4 Å from the plane", "such_places_per_nm2": 0.88, "r²SCAN+rVV10": {"site_without_the_guest": {"neighbours": "4 Si at a mean 2.25 Å and 4 Ni at a mean 2.59 Å", "Voronoi_volume_A3": 14.1}, "guest_off_that_site_A": 0.62, "guest_to_neighbours_A": {"Ni": [2.28, 2.34], "Si": [2.41, 2.42, 2.9]}, "guest_Voronoi_volume_A3": 18.5, "largest_move_of_the_host_A": 1.87, "guest_Bader_charge_e": 0.24, "segregation_energy_eV": -2.47}}, {"form": "in place of Ni, 1.4 Å from the plane", "such_places_per_nm2": 0.88, "r²SCAN+rVV10": {"site_without_the_guest": {"neighbours": "3 Si at a mean 2.22 Å and 4 Ni at a mean 2.54 Å", "Voronoi_volume_A3": 15.2}, "guest_to_neighbours_A": {"Ni": [2.27, 2.6, 2.66], "Si": [2.31, 2.32, 2.59], "C": [2.99, 3.15, 3.37, 3.42, 3.65, 3.68]}, "guest_Voronoi_volume_A3": 16.5, "largest_move_of_the_host_A": 0.13, "guest_Bader_charge_e": 0.35, "segregation_energy_eV": -2.4}}, {"form": "off its site, 1.1 Å from the plane, with one Ni site (the roomiest) left empty 2.7 Å away", "such_places_per_nm2": 0.88, "r²SCAN+rVV10": {"site_without_the_guest": {"neighbours": "4 Si at a mean 2.25 Å and 4 Ni at a mean 2.79 Å", "Voronoi_volume_A3": 16.3}, "guest_off_that_site_A": 2.73, "guest_to_neighbours_A": {"Ni": [2.23, 2.76], "Si": [2.29, 2.36, 2.59], "C": [2.92, 3.11, 3.31, 3.32, 3.63]}, "guest_Voronoi_volume_A3": 17.5, "largest_move_of_the_host_A": 0.27, "guest_Bader_charge_e": 0.39, "segregation_energy_eV": -2.2}}, {"form": "off its site, 1.0 Å from the plane, with one Ni site left empty 2.8 Å away", "such_places_per_nm2": 0.88, "r²SCAN+rVV10": {"site_without_the_guest": {"neighbours": "4 Si at a mean 2.24 Å and 4 Ni at a mean 2.77 Å", "Voronoi_volume_A3": 16.2}, "guest_off_that_site_A": 2.77, "guest_to_neighbours_A": {"Ni": [2.18, 2.69], "Si": [2.28, 2.4, 2.58], "C": [2.84, 3.08, 3.17, 3.29]}, "guest_Voronoi_volume_A3": 16.9, "largest_move_of_the_host_A": 0.22, "guest_Bader_charge_e": 0.37, "segregation_energy_eV": -1.95}}, {"form": "in place of Ni, 1.9 Å from the plane", "such_places_per_nm2": 0.88, "r²SCAN+rVV10": {"site_without_the_guest": {"neighbours": "4 Si at a mean 2.24 Å and 4 Ni at a mean 2.75 Å", "Voronoi_volume_A3": 16.0}, "guest_to_neighbours_A": {"Ni": [2.29, 2.42, 2.64], "Si": [2.39, 2.47, 2.51, 2.94]}, "guest_Voronoi_volume_A3": 17.6, "largest_move_of_the_host_A": 0.71, "guest_Bader_charge_e": 0.19, "segregation_energy_eV": -1.94}}, {"form": "in place of Ni, 1.2 Å from the plane", "such_places_per_nm2": 0.88, "r²SCAN+rVV10": {"site_without_the_guest": {"neighbours": "5 Si at a mean 2.34 Å and 3 Ni at a mean 2.74 Å", "Voronoi_volume_A3": 15.4}, "guest_off_that_site_A": 0.84, "guest_to_neighbours_A": {"Ni": [2.28, 2.67], "Si": [2.32, 2.33, 2.59], "C": [3.1, 3.22, 3.51, 3.51, 3.7, 3.72]}, "guest_Voronoi_volume_A3": 18.2, "largest_move_of_the_host_A": 1.11, "guest_Bader_charge_e": 0.34, "segregation_energy_eV": -1.78}}, {"form": "in place of Ni, 3.6 Å from the plane (the tightest site)", "such_places_per_nm2": 0.88, "r²SCAN+rVV10": {"site_without_the_guest": {"neighbours": "6 Si at a mean 2.31 Å and 4 Ni at a mean 2.60 Å", "Voronoi_volume_A3": 11.1}, "guest_to_neighbours_A": {"Ni": [2.29, 2.47, 2.56, 2.63], "Si": [2.34, 2.45, 2.5, 2.53, 2.59, 2.88]}, "guest_Voronoi_volume_A3": 12.8, "largest_move_of_the_host_A": 0.62, "guest_Bader_charge_e": 0.14, "segregation_energy_eV": -1.01}}], "lowest_form": {"segregation_energy_eV": {"r²SCAN+rVV10": -2.47, "rev-vdW-DF2": -2.27, "RPBE+D4": -2.11}, "agreement": "The methods agree on the sign. In r²SCAN+rVV10, rev-vdW-DF2 and RPBE+D4 the interface binds the guest. They span 0.36 eV, or 15% of the largest.", "second_code": "On the same structures and the relaxations' k-points, VASP's r²SCAN+rVV10 differs from our DFT code's by -0.021 eV, or 0.9% of the value."}, "cohesion": {"method": "The cell is parted between its two materials by 13 Å of vacuum, with a dipole correction, and relaxed. The change in the work of separation is the guest's energy on the faces less that in its lowest form at the interface (Rice and Wang's measure), so a positive one strengthens it and a negative one embrittles it. This is ideal brittle parting, with no plasticity, and it matters only as far as the guest gathers there. r²SCAN+rVV10 relaxed 3 of the potential's forms on the faces. The two materials stay joined at the cell's second interface.", "lab_check": "This sort missed its lab check, of the sign of a guest's effect on adhesion. With the guest in the lowest form that counted on either face, r²SCAN (in some cases r²SCAN+rVV10) had the right sign in 12 of 13 cases where it lowers a measured adhesion, and in 6 of 11 where it raises one (3 of 11 before we found values on oxides' faces unsound, and stopped counting them). With the guest kept on the wire's face those were 9 of 13 and 9 of 11. Most of the measurements are loose, and a bare face can be far more reactive than a real one.", "with_the_guest_on_the_face_of_the_wire": {"form": "in place of Ni, in the outermost plane of the face of NiSi", "r²SCAN+rVV10": {"site_without_the_guest": {"neighbours": "4 Si at a mean 2.25 Å and 4 Ni at a mean 2.59 Å"}, "guest_off_that_site_A": 0.71, "guest_to_neighbours_A": {"Ni": [2.28, 2.35], "Si": [2.41, 2.45, 2.96]}, "largest_move_of_the_host_A": 1.93, "guest_Bader_charge_e": 0.23, "change_in_work_function_eV": -0.05, "segregation_energy_eV": -2.63}, "change_in_work_of_separation_eV_per_guest": {"r²SCAN+rVV10": -0.16, "rev-vdW-DF2": -0.1, "RPBE+D4": -0.09}, "at_this_coverage": {"r²SCAN+rVV10": {"J_m2": -0.02, "percent_of_the_clean_work": -5.5}}, "agreement": "The methods agree on the sign. In r²SCAN+rVV10, rev-vdW-DF2 and RPBE+D4 it lowers the work of this parting, which may not be the easiest. They span 0.07 eV, or 44% of the largest."}, "with_the_guest_on_the_face_of_the_other_material": "No form there counted, so there's no value, though that parting may be the easier one."}, "structure": {"about": "The lowest form at the interface, relaxed in r²SCAN+rVV10, in Å, from the guest outwards. The interface is normal to z.", "cell": [[5.098, 5.557, 0.0], [-10.196, 11.113, 0.0], [0.399, -1.539, 21.963]], "atoms": "Si 0.00 0.00 0.00; Ni 1.84 1.35 -0.04; Ni -2.23 -0.54 -0.45; Si 1.26 -2.02 -0.37; Si -0.58 -1.26 -1.99; Ni 0.33 1.97 -2.06; Si 2.00 0.44 -2.06; C 0.41 0.04 3.24; Ni 3.19 -0.78 -0.51; C -0.64 1.01 3.23; Si -3.12 1.47 0.08; C 0.09 -1.37 3.24; Si 1.19 3.43 -0.41; C 1.79 0.48 3.23; Ni 0.37 -0.07 -3.73; C -2.02 0.56 3.23; Si -3.19 0.54 -2.18; C -1.29 -1.82 3.22; Ni 0.25 -3.42 -2.11; C -0.32 2.42 3.21; C -2.34 -0.85 3.22; Ni -2.21 -2.83 -1.93; Ni -2.36 2.67 -2.00; Si -1.31 1.45 -3.64; C 1.14 -2.35 3.24; C 2.11 1.89 3.21; C 2.84 -0.49 3.23; Si -1.00 -4.22 -0.27; Ni -2.18 -0.78 -3.72; C 1.06 2.86 3.21; Ni 1.34 -4.26 -0.04; Ni 2.79 -2.90 -1.98; C 2.51 -1.90 3.23; Si 1.23 -2.25 -3.75; Si -0.60 4.08 -2.05; C -3.07 1.54 3.23; Ni -4.75 -0.04 -0.53; Ni 2.91 -0.77 -3.74; C -1.61 -3.23 3.22; C -1.37 3.39 3.21; C 0.82 -3.76 3.23; Si 1.27 3.24 -3.66; C -3.72 -1.29 3.21; C -2.74 2.95 3.22; Si 4.54 -1.42 -2.14; Si -3.89 3.58 -0.33; Ni -2.11 4.84 -0.62; C 4.21 -0.05 3.24; C -0.56 -4.20 3.24; Si 3.77 1.47 -3.67; Si 5.46 -0.81 0.08; Si -0.59 -1.35 -5.38; C -4.45 1.09 3.22; C 3.57 -2.88 3.23; Ni -4.87 2.11 -1.93; Si 3.64 -4.36 -0.40; Ni 0.27 2.01 -5.36; C -4.77 -0.32 3.21; Si 1.96 0.51 -5.39; Si 1.78 -5.08 -2.14; C -1.05 4.80 3.20; C 1.87 -4.73 3.23; Ni -4.77 -0.11 -3.69; Si -3.14 0.50 -5.36; C 5.27 -1.02 3.24; C 3.24 -4.29 3.23; Si -3.91 3.28 -3.66; C -3.80 3.92 3.22; C 4.94 -2.43 3.24; Ni -2.29 2.68 -5.35; Ni -2.20 4.78 -3.72; Ni 0.26 -3.55 -5.41; C -1.02 -0.39 6.52; C -0.69 1.02 6.52; Ni 2.82 2.69 -5.37; C 0.04 -1.36 6.53; Si 3.73 -4.13 -3.70; C -5.50 2.07 3.21; C 0.68 1.46 6.52; Ni 5.31 -3.56 -2.09; Ni 2.81 -2.87 -5.40; C 1.41 -0.92 6.54; C 1.74 0.49 6.54; Ni 0.33 -5.64 -3.79; Si -0.60 4.18 -5.35; Ni 2.58 -6.39 -0.53; C -2.10 5.77 3.21; C -2.39 -0.83 6.52; C -5.17 3.48 3.21; C -1.74 1.99 6.52; Ni 0.35 -0.08 -7.04; Si -1.45 6.95 -0.32; C 1.54 -6.14 3.24; C -0.29 -2.77 6.55; C -3.47 5.33 3.21; Si 4.49 -1.38 -5.41; Si -3.13 6.12 -2.12; C 1.01 2.87 6.52; C 2.46 -1.89 6.56; Si 6.58 -3.06 -0.13; Si -1.33 1.42 -7.02; C 3.11 0.94 6.55; Ni -4.60 5.73 -0.41; C -3.44 0.14 6.52; C -3.12 1.55 6.52; Ni -2.20 -0.77 -7.02; C -2.72 -2.24 6.53; Si -5.75 4.32 -1.91; C -1.66 -3.21 6.54; C -1.42 3.40 6.52; Ni -4.83 2.01 -5.37; Si 1.21 -2.27 -7.05; C 4.30 -5.26 3.22; C -0.05 3.85 6.53; C 0.76 -3.74 6.56; C 5.99 -3.40 3.23; Si 1.95 -5.06 -5.39; C 2.14 -3.30 6.57; Ni 2.90 -0.77 -7.05; Si 6.31 -2.30 -3.74; C 3.84 -1.45 6.57; C 4.16 -0.04 6.57; Si 1.22 3.28 -7.02; Ni 2.89 -6.33 -3.73; Si -1.29 7.01 -3.69; C -1.77 7.18 3.21; C 5.67 -4.81 3.22; Si 3.76 1.42 -7.04; C -4.82 -0.30 6.53; Ni -4.77 5.46 -3.69; C -4.17 2.52 6.52; Ni -7.39 2.74 -2.10; C 2.60 -7.11 3.22; C -2.47 4.38 6.53; C 0.44 -5.15 6.57; Ni 5.35 -3.57 -5.39; C 3.97 -6.67 3.21; C 3.19 -4.27 6.57; C 4.89 -2.42 6.57; C -3.85 3.93 6.53; C 7.37 -2.96 3.23; Si -3.87 3.28 -7.02; Si -3.16 6.05 -5.36; Ni -2.19 4.78 -7.01; C -5.87 0.67 6.52; C -5.55 2.08 6.52; Si -0.61 -1.36 -8.71; C 4.57 -3.83 6.56; Si -5.69 4.19 -5.36; Ni 0.36 5.46 -7.01; Ni 5.45 -0.09 -7.04; Ni 0.26 2.01 -8.67; Si 1.94 0.51 -8.71; C -2.15 5.79 6.53; Si 3.76 -4.16 -7.05; C 1.49 -6.12 6.56; C 2.87 -5.68 6.56; Si -3.14 0.50 -8.70; C 6.27 -1.98 6.56; Ni -2.28 2.69 -8.67; Ni 0.26 -3.55 -8.68; Ni 2.81 2.70 -8.68; C -4.90 4.90 6.55; Ni 2.82 -2.87 -8.69; Si -0.60 4.20 -8.69; Si 6.32 -2.28 -7.04; C -6.60 3.05 6.54; C 5.62 -4.80 6.56; Si 4.50 -1.37 -8.71; Ni 2.91 -6.34 -7.04; C -3.20 6.76 6.55; Si -1.33 6.96 -7.02; Ni -4.74 5.46 -7.03; Ni 0.64 0.48 10.07; Ni -2.28 8.24 -5.38; Ni -4.83 2.00 -8.66; C 3.92 -6.65 6.55; C 7.32 -2.95 6.55; Si 1.95 -5.06 -8.71; Ni -1.90 1.15 10.06; Si 2.36 -0.97 10.00; Si -0.17 2.60 9.99; Ni 0.35 -0.10 -10.36; Si -2.71 -0.97 9.99; Si -0.18 -2.97 9.99; Si -1.32 1.43 -10.36; Ni -2.20 -0.76 -10.35; Ni 3.19 1.15 10.06; Si 1.23 -2.28 -10.36; Ni 2.89 -0.76 -10.35; Ni 5.37 -3.56 -8.68; Si 1.24 3.27 -10.36; Ni -4.45 0.46 10.07; Si -3.14 6.04 -8.70; Si 3.78 1.42 -10.37; Si -5.69 4.18 -8.70; Ni 0.64 -5.09 10.07; Si -2.72 4.58 10.00; Ni 3.19 -4.41 10.07; Si -3.85 3.26 -10.36; Si 4.92 -2.98 10.00; Si -5.27 2.58 10.00; Ni -2.20 4.79 -10.36; Ni 0.36 5.45 -10.34; Ni 5.44 -0.11 -10.36; Si 3.79 -4.15 -10.37; Si 2.37 -6.53 10.00; Ni -2.27 8.24 -8.68; Ni -1.90 6.69 10.08; Si 6.34 -2.29 -10.36; Ni 2.90 -6.33 -10.36; Si -1.31 6.97 -10.36; Ni -4.74 5.44 -10.35; Ni 5.74 -5.09 10.07"}, "run_times": ["r²SCAN+rVV10 stresses of the perfect crystal, for its lattice, in our DFT code (8 atoms): 113 s on 16 vCPUs (AMD EPYC).", "relaxations with the learned potential PET-MAD, which propose the guest's sites, 3 runs (96 to 214 atoms): 30 to 611 s each on 16 vCPUs (AMD EPYC).", "r²SCAN+rVV10 relaxation in our DFT code, 14 runs (96 to 214 atoms): 108 to 837 s each on 8 vCPUs (AMD EPYC).", "r²SCAN+rVV10 single point, with a search for lower electronic states, in our DFT code, 2 runs (96 atoms): 307 to 674 s each on 8 vCPUs (AMD EPYC).", "rev-vdW-DF2 stresses of the perfect crystal, for its lattice, in our DFT code (8 atoms): 86 s on 16 vCPUs (AMD EPYC).", "rev-vdW-DF2 single point, with a search for lower electronic states, in our DFT code, 2 runs (96 atoms): 244 to 314 s each on 8 vCPUs (AMD EPYC).", "RPBE+D4 stresses of the perfect crystal, for its lattice, in our DFT code (8 atoms): 76 s on 16 vCPUs (AMD EPYC).", "RPBE+D4 single point, with a search for lower electronic states, in our DFT code, 2 runs (96 atoms): 156 to 195 s each on 8 vCPUs (AMD EPYC).", "r²SCAN+rVV10 single point, with a search for lower electronic states, in our DFT code, 8 runs (214 atoms): 584 to 905 s each on 16 vCPUs (AMD EPYC, Intel Xeon).", "rev-vdW-DF2 single point, with a search for lower electronic states, in our DFT code, 4 runs (214 atoms): 20 to 33 s each on one H200.", "RPBE+D4 single point, with a search for lower electronic states, in our DFT code, 4 runs (214 atoms): 18 to 37 s each on one H200.", "r²SCAN+rVV10 relaxation in our DFT code, 5 runs (214 atoms): 23 to 33 s each on one H200.", "r²SCAN+rVV10 single point, with a search for lower electronic states, in our DFT code, 3 runs (214 atoms): 59 to 64 s each on one H200."]}